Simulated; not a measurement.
{"material": "amorphous SiO₂/largely crystalline HfO₂ with an oxide layer of 75% Sr and 25% In", "family": "dipole layers between amorphous silica and largely crystalline hafnia", "design": {"dopant": "Sr", "codopant": "In", "share": 25}, "added_cations_1e14_per_cm2": {"In": 1.81, "Sr": 5.44}, "method": "Learned potentials made this structure. NEP89 quenched the two films, and PET-MAD relaxed them, and then, with every mass set to 25 u, melted the middle of the stack at 5000 K, held it at 3200 K for 4.5 ps, cooled it to 1400 K in 9 ps and then to 100 K, and relaxed it. r²SCAN at 500 eV (PAW, Γ point, dipole correction) then relaxed it for up to 12 steps, towards 0.12 eV/Å. Atoms tagged 0 stayed where the potentials put them, and those tagged 2 moved as one body. The undoped stacks' and crystalline oxides' values were calculated beforehand in the DFT code, with the same PAW files. A threshold shift is the vacuum step of a blank, which is the same stack with a layer of HfO₂, less this stack's.", "check_against_measurements": "This method missed its check: for six elements, differences between mean shifts were 0.32 V off, where 0.25 was allowed and predicting no change gives 0.44. That supports a large change's direction, and not its size. The other quantities are unchecked. No measured shift was compared for In. Measured with Sr alone, in other stacks: the most negative of five caps of unknown dose (Kirsch et al., Applied Physics Letters, 2008), whose shifts were 0.25 to 0.6 V in size (Sivasubramani et al., VLSI Symposium 2007).", "limits": "There is no silicon channel, gate metal or fixed charge, and the layer was put at the interface by hand. The potentials have no explicit long-range electrostatics. PET-MAD's energies favour large dipoles more than r²SCAN's do, so it probably exaggerates differences between layers. The slab's free faces can set its gap. The melt's height is fixed by an assumed volume for each oxide, which the added thickness mostly repeats.", "note": "This is one small glass. Its step scatters from glass to glass by 0.6 to 1.2 V, depending on the layer, so only the mean of many is a prediction. A state's shares are as the DFT code divides it among the atoms, and another division would give other shares.", "zero_of_the_shifts": "The blank only adds HfO₂ to HfO₂, which should shift nothing, yet its vacuum step lies 0.26 ± 0.05 V from that of the stack with no layer, for an unknown cause. So the zero of these shifts is unsure by about that much, and those from the blank were mostly more negative than the measured ones.", "threshold_shift_of_all_cells_V": {"mean": -1.067, "standard_error": 0.08, "cells": 127, "mean_from_the_stack_with_no_layer": -0.805}, "r2SCAN": {"vacuum_step_hafnia_less_silica_eV": -1.157, "slab_gap_eV": 3.765, "highest_filled_state_shares": {"O": 0.95, "Si": 0.03, "Hf": 0.0, "In": 0.01, "Sr": 0.01}, "lowest_empty_state_shares": {"O": 0.52, "Si": 0.02, "Hf": 0.22, "In": 0.23, "Sr": 0.02}, "threshold_shift_V": -0.77, "largest_force_left_eV_per_angstrom": 0.118, "dopants": {"In": {"effective_coordination_number": 4.62, "oxygen_bond_angstrom": 2.127, "share_of_its_oxygens_on_Si": 0.4, "share_of_its_oxygens_on_Hf": 0.7}, "Sr": {"effective_coordination_number": 5.87, "oxygen_bond_angstrom": 2.565, "share_of_its_oxygens_on_Si": 0.44, "share_of_its_oxygens_on_Hf": 0.6}}, "Si_O_Si_bridges": 42, "oxygens_on_one_Si": 12, "O_O_bonds": 0}, "structure_from_the_learned_potentials": {"cell_angstrom": [10.5, 10.5, 29.0], "elements": "O O O O Si O O Si Si Si O O Si O O O O Si Si O O O O O Si Si O Si O O O O O Si Si Si O Si Si Si Si O O O O O O Si O O O O O O O O O O Si Si Si O O Si O O Si O O O Si O O O O O Hf O O Hf O O O O Hf O O O O O O O Hf O Hf O Hf O O Hf O O Hf Hf Hf Hf O Hf Hf O O Hf O O Hf O O O O O O Hf Hf O Hf O O O O O Hf Hf Hf O O Hf O Hf O O Hf O O O In Sr Sr Sr Sr O O Sr O Sr O O O O O O In", "tags": "10110100000110001001000101100101011111111000110110010101111011101001000121111222212212211111221112221112111221121212212121112112121222221221122211111111111111111", "positions_angstrom": [[10.312, 5.976, 11.724], [8.428, 9.501, 7.405], [1.188, 2.381, 9.648], [1.328, 6.087, 13.871], [6.46, 1.243, 5.929], [7.865, 6.742, 11.216], [7.334, 5.438, 5.646], [0.918, 10.482, 6.443], [5.293, 10.36, 8.173], [8.407, 6.592, 6.104], [3.147, 2.494, 6.012], [6.613, 3.856, 12.152], [7.53, 8.446, 11.254], [2.041, 4.934, 5.982], [6.105, 4.55, 7.895], [6.341, 0.931, 7.521], [5.06, 10.295, 9.757], [0.314, 2.493, 8.256], [7.405, 8.448, 8.101], [0.85, 0.085, 10.996], [0.814, 1.424, 7.165], [8.409, 8.034, 5.274], [5.873, 8.886, 7.712], [1.71, 8.387, 9.795], [0.693, 5.272, 6.85], [4.641, 9.131, 10.783], [5.874, 1.413, 12.294], [3.574, 0.929, 6.057], [9.287, 2.164, 8.649], [4.98, 2.887, 9.997], [3.861, 0.274, 7.533], [4.24, 7.696, 10.209], [2.281, 0.068, 5.545], [0.772, 7.825, 8.612], [1.204, 6.561, 12.355], [8.781, 2.93, 10.013], [2.395, 6.107, 11.331], [9.282, 6.125, 10.487], [0.702, 1.716, 11.076], [10.078, 4.49, 18.796], [1.734, 9.243, 11.183], [7.872, 6.982, 7.596], [10.147, 10.115, 5.494], [5.003, 0.852, 5.259], [5.955, 8.794, 11.715], [9.886, 7.276, 9.442], [0.218, 3.897, 7.514], [6.064, 2.587, 11.232], [1.216, 0.293, 14.388], [9.927, 5.966, 6.079], [1.153, 6.205, 8.077], [4.667, 6.165, 12.475], [7.592, 0.254, 5.268], [3.299, 9.612, 11.603], [3.555, 4.084, 8.022], [7.33, 2.361, 10.218], [1.12, 8.236, 12.32], [4.687, 5.338, 9.961], [1.161, 1.912, 14.044], [6.264, 4.364, 6.264], [3.988, 6.294, 11.022], [8.493, 9.145, 12.25], [8.959, 4.598, 9.96], [4.898, 4.13, 8.936], [1.439, 2.148, 12.426], [6.743, 2.852, 5.814], [3.355, 4.049, 6.397], [9.672, 2.297, 11.251], [0.94, 9.397, 7.647], [4.732, 4.597, 5.708], [8.635, 9.6, 5.796], [7.532, 8.73, 9.671], [4.664, 9.612, 21.926], [3.362, 0.827, 20.159], [5.018, 0.926, 15.822], [6.314, 7.287, 14.292], [2.204, 2.432, 19.619], [7.433, 0.865, 23.686], [2.135, 9.61, 21.72], [0.893, 2.612, 23.308], [7.432, 7.868, 23.697], [0.869, 4.032, 19.666], [7.432, 4.36, 23.692], [4.989, 4.366, 23.734], [6.647, 0.148, 16.798], [4.989, 7.86, 23.737], [4.668, 2.614, 21.921], [0.216, 5.965, 18.339], [7.814, 0.184, 15.197], [8.775, 4.469, 19.883], [0.438, 9.073, 16.674], [6.136, 4.317, 19.366], [6.138, 2.612, 23.314], [9.911, 9.611, 21.929], [4.449, 4.7, 18.216], [3.376, 8.626, 15.031], [9.721, 7.894, 17.902], [4.991, 0.864, 23.737], [7.384, 6.12, 21.737], [6.136, 9.612, 23.318], [3.218, 6.352, 18.006], [5.772, 10.032, 18.666], [2.168, 9.776, 16.03], [0.887, 6.112, 23.31], [3.631, 2.332, 16.169], [2.099, 9.726, 19.581], [4.37, 4.251, 16.231], [3.55, 7.862, 22.206], [6.132, 6.113, 23.318], [3.326, 4.59, 20.027], [6.051, 7.784, 19.764], [8.797, 7.864, 22.219], [2.138, 1.143, 16.755], [7.382, 9.614, 21.733], [7.17, 6.133, 19.516], [4.666, 6.114, 21.918], [10.245, 4.366, 23.739], [0.951, 0.903, 19.238], [2.186, 7.865, 23.684], [9.798, 3.592, 17.519], [9.913, 6.116, 21.925], [1.96, 6.316, 19.579], [7.417, 9.525, 19.676], [3.13, 9.324, 17.864], [3.552, 4.363, 22.202], [8.332, 0.829, 20.117], [5.763, 6.268, 17.678], [2.139, 2.615, 21.72], [8.443, 9.521, 17.916], [2.186, 4.359, 23.677], [4.796, 8.152, 18.204], [3.554, 0.862, 22.203], [8.8, 4.364, 22.217], [10.246, 0.864, 23.737], [9.915, 2.616, 21.925], [0.891, 9.61, 23.31], [8.62, 7.821, 20.017], [8.803, 0.863, 22.214], [2.186, 0.86, 23.674], [6.033, 8.566, 16.579], [7.187, 6.742, 16.026], [2.136, 6.119, 21.724], [10.244, 7.86, 23.741], [7.388, 2.618, 21.731], [7.385, 2.63, 19.515], [9.938, 1.17, 17.21], [9.672, 9.185, 14.254], [10.116, 4.878, 15.35], [5.384, 9.617, 13.984], [3.567, 2.818, 18.176], [0.815, 8.156, 19.304], [3.617, 6.241, 14.766], [2.39, 2.783, 14.678], [7.764, 2.278, 13.834], [8.248, 6.367, 17.896], [10.212, 2.487, 14.527], [3.296, 7.904, 20.085], [9.062, 7.409, 15.863], [7.349, 1.792, 17.65], [7.664, 5.048, 14.837], [6.675, 5.71, 12.988]]}, "structure_after_r2SCAN": {"cell_angstrom": [10.5, 10.5, 29.0], "elements": "O O O O Si O O Si Si Si O O Si O O O O Si Si O O O O O Si Si O Si O O O O O Si Si Si O Si Si Si Si O O O O O O Si O O O O O O O O O O Si Si Si O O Si O O Si O O O Si O O O O O Hf O O Hf O O O O Hf O O O O O O O Hf O Hf O Hf O O Hf O O Hf Hf Hf Hf O Hf Hf O O Hf O O Hf O O O O O O Hf Hf O Hf O O O O O Hf Hf Hf O O Hf O Hf O O Hf O O O In Sr Sr Sr Sr O O Sr O Sr O O O O O O In", "tags": "10110100000110001001000101100101011111111000110110010101111011101001000121111222212212211111221112221112111221121212212121112112121222221221122211111111111111111", "positions_angstrom": [[10.426, 6.06, 11.767], [8.428, 9.501, 7.405], [1.256, 2.431, 9.573], [1.661, 6.341, 13.802], [6.46, 1.243, 5.929], [7.978, 6.816, 11.217], [7.334, 5.438, 5.646], [0.918, 10.482, 6.443], [5.293, 10.36, 8.173], [8.407, 6.592, 6.104], [3.147, 2.494, 6.012], [6.65, 4.009, 12.155], [7.604, 8.498, 11.23], [2.041, 4.934, 5.982], [6.105, 4.55, 7.895], [6.341, 0.931, 7.521], [5.141, 10.36, 9.756], [0.314, 2.493, 8.256], [7.405, 8.448, 8.101], [0.944, 0.227, 11.077], [0.814, 1.424, 7.165], [8.409, 8.034, 5.274], [5.873, 8.886, 7.712], [1.772, 8.493, 9.736], [0.693, 5.272, 6.85], [4.712, 9.178, 10.757], [5.97, 1.532, 12.306], [3.574, 0.929, 6.057], [9.287, 2.164, 8.649], [5.028, 2.927, 10.022], [3.861, 0.274, 7.533], [4.32, 7.771, 10.12], [2.281, 0.068, 5.545], [0.816, 7.856, 8.6], [1.352, 6.689, 12.29], [8.855, 2.995, 10.014], [2.46, 6.223, 11.198], [9.391, 6.187, 10.521], [0.844, 1.865, 11.04], [10.848, 5.065, 18.526], [1.826, 9.361, 11.105], [7.872, 6.982, 7.596], [10.147, 10.115, 5.494], [5.003, 0.852, 5.259], [6.025, 8.819, 11.661], [9.958, 7.337, 9.464], [0.218, 3.897, 7.514], [6.123, 2.712, 11.266], [1.627, 0.83, 14.22], [9.927, 5.966, 6.079], [1.153, 6.205, 8.077], [4.752, 6.308, 12.388], [7.592, 0.254, 5.268], [3.369, 9.7, 11.518], [3.555, 4.084, 8.022], [7.405, 2.482, 10.275], [1.188, 8.36, 12.226], [4.725, 5.383, 9.906], [1.627, 2.435, 13.84], [6.264, 4.364, 6.264], [4.064, 6.376, 10.945], [8.499, 9.25, 12.256], [9.075, 4.658, 9.986], [4.898, 4.13, 8.936], [1.714, 2.512, 12.195], [6.743, 2.852, 5.814], [3.355, 4.049, 6.397], [9.788, 2.387, 11.253], [0.94, 9.397, 7.647], [4.732, 4.597, 5.708], [8.635, 9.6, 5.796], [7.601, 8.763, 9.652], [5.485, 10.218, 21.526], [4.09, 1.422, 19.748], [5.689, 1.542, 15.513], [6.438, 7.505, 14.193], [2.892, 2.962, 19.233], [8.254, 1.471, 23.286], [2.956, 10.216, 21.32], [1.714, 3.218, 22.908], [8.254, 8.474, 23.298], [1.685, 4.734, 19.386], [8.253, 4.967, 23.292], [5.81, 4.972, 23.335], [7.291, 0.743, 16.459], [5.81, 8.466, 23.337], [5.489, 3.22, 21.521], [0.912, 6.501, 17.917], [8.417, 0.696, 14.842], [9.547, 5.096, 19.58], [1.094, 9.495, 16.33], [6.916, 4.861, 18.937], [6.959, 3.219, 22.915], [10.732, 10.217, 21.529], [5.164, 5.24, 17.844], [3.912, 9.226, 14.642], [10.371, 8.404, 17.55], [5.812, 1.47, 23.337], [8.205, 6.727, 21.337], [6.957, 10.218, 22.918], [3.839, 6.832, 17.553], [6.49, 10.646, 18.345], [2.764, 10.322, 15.705], [1.708, 6.719, 22.911], [4.252, 2.898, 15.774], [2.797, 10.28, 19.215], [5.059, 4.794, 15.845], [4.371, 8.468, 21.806], [6.953, 6.719, 22.918], [4.158, 5.207, 19.656], [6.84, 8.418, 19.442], [9.618, 8.47, 21.819], [2.801, 1.697, 16.443], [8.203, 10.22, 21.333], [7.873, 6.705, 19.183], [5.488, 6.72, 21.518], [11.066, 4.972, 23.339], [1.64, 1.441, 18.915], [3.007, 8.472, 23.284], [10.524, 4.021, 17.382], [10.734, 6.722, 21.525], [2.69, 6.861, 19.177], [8.179, 10.123, 19.293], [3.818, 9.895, 17.502], [4.374, 4.97, 21.803], [9.135, 1.427, 19.701], [6.409, 6.893, 17.451], [2.96, 3.221, 21.32], [9.138, 10.08, 17.52], [3.007, 4.965, 23.277], [5.511, 8.793, 17.933], [4.376, 1.469, 21.803], [9.622, 4.97, 21.818], [11.067, 1.47, 23.338], [10.736, 3.222, 21.525], [1.712, 10.216, 22.91], [9.395, 8.404, 19.598], [9.624, 1.47, 21.815], [3.007, 1.466, 23.274], [6.695, 9.158, 16.246], [7.689, 7.252, 15.744], [2.958, 6.725, 21.324], [11.065, 8.467, 23.342], [8.209, 3.224, 21.331], [8.238, 3.234, 19.086], [10.606, 1.667, 16.824], [10.155, 9.677, 13.928], [10.501, 5.375, 15.256], [6.06, 10.057, 13.763], [4.172, 3.431, 17.77], [1.558, 8.682, 18.947], [3.946, 6.815, 14.693], [2.946, 3.267, 14.31], [8.273, 2.798, 13.681], [8.924, 6.828, 17.535], [10.726, 3.046, 14.405], [4.09, 8.48, 19.668], [9.544, 7.948, 15.501], [8.09, 2.379, 17.228], [8.114, 5.477, 14.633], [6.745, 5.872, 12.972]]}, "run_times": ["melt and quench of 2 cells with the learned potential PET-MAD, 64 runs (161 atoms): 3,834 to 8,552 s each on 4 vCPUs (AMD EPYC).", "r²SCAN relaxation, 128 runs (161 atoms): 103 to 1,333 s each on 16 vCPUs (AMD EPYC, Intel Xeon).", "HSE06 single point, 4 runs (161 atoms): 414 to 574 s each on 16 vCPUs (AMD EPYC)."]}